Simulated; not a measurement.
{"formula": "TlCu2MoCl8", "space_group": "P-1", "property": "effective masses", "method": {"name": "r²SCAN+U+rVV10 without spin–orbit coupling or phonons, as the bare bands' conductivity masses, averaged over each edge's carriers at 300 K", "program": "The DFT code and BoltzTraP2 26.3.1"}, "notes": ["A carrier's mass is the harmonic mean over directions.", "The distance to the next band is the least at one k-point, among the states within 0.1 eV of the edge.", "Spin–orbit coupling on its heavy atoms can change the masses markedly.", "The moments are held in their order, which a real crystal may have lost at 300 K. Another order, even of nearly the same energy, can halve or double a heavy mass.", "Values are capped at 50 mₑ. A heavier mass is only rough, and the interpolation's noise can make it far too light.", "These masses can depend strongly on the U, and with the same U two codes differed by a quarter in one of our tests. Real carriers in such a crystal may hop as small polarons, which are left out.", "The remaining notes are on the crystal's structure and ground state.", "r²SCAN binds monovalent Cu in halides too weakly against divalent Cu and the metal, by 0.3 to 0.5 eV for each Cu atom in our tests against measurement. So it makes the real CuCl, CuBr and CuI unstable, and halides with less Cu too stable.", "r²SCAN+U+rVV10 can choose the wrong magnetic order, or give one to a crystal that really has none."], "caution": "Some of these results are doubtful; see the notes after them.", "structure": {"cell": {"a": 5.988, "b": 6.436, "c": 8.193, "alpha": 73.38, "beta": 79.71, "gamma": 84.42}, "sites": [["Tl", "1a", 0, 0, 0], ["Cu", "2i", 0.4636, 0.5316, 0.8166], ["Mo", "1g", 0, 0.5, 0.5], ["Cl", "2i", 0.08, 0.52, 0.7794], ["Cl", "2i", 0.1613, 0.8373, 0.3664], ["Cl", "2i", 0.3608, 0.3097, 0.4528], ["Cl", "2i", 0.5142, 0.7672, 0.9658]], "relaxed_in": "r²SCAN+U+rVV10 (U = 2.7 eV on Mo)", "starting_structure": "a calculated one from the Alexandria database"}, "values": {"electron_mass_mₑ": 13, "electron_masses_by_direction_mₑ": {"at 23° from the normal to the bc plane": 9.2, "at 5° from [111]": 13, "at 24° from [01−1]": 20}, "electron_density_of_states_mass_mₑ": 12, "effective_density_of_conduction_states_at_300_K_per_cm3": 1.1e+21, "distance_to_the_next_conduction_band_of_its_spin_eV": 0.01, "hole_mass_mₑ": 6.9, "hole_masses_by_direction_mₑ": {"at 6° from c": 2.9, "at 4° from a": 13, "normal to the ac plane": "over 50"}, "hole_density_of_states_mass_mₑ": 6.1, "effective_density_of_valence_states_at_300_K_per_cm3": 3.8e+20, "distance_to_the_next_valence_band_of_its_spin_eV": 0.19}, "ground_state": {"method": "r²SCAN+U+rVV10", "program": "dft", "energy_above_hull_meV_per_atom": 86, "magnetic_order": "antiferromagnetic"}, "notes_on_the_results": {"notes": ["Holes: 2.87 mₑ at 6° from c, 13.4 at 4° from a and 110 normal to the ac plane, with a harmonic mean of 6.95. Their density-of-states mass, with all bands and valleys, is 6.10 mₑ. At the edge's own wavevector, the next band of its spin lies 0.48 eV lower. Among the states within 0.1 eV of the edge, that vertical distance falls to about 0.19 eV.", "The gap of these bands, 0.34 eV, is well under HSE06's, 0.82, but HSE06 can overstate the gaps of such compounds, so either may be the nearer.", "The magnetic cell is twice as large as the crystal's primitive cell. That folds the bands, so the next band can be the same one, brought from another wavevector.", "The remaining notes are on the crystal's structure and ground state.", "The gap in r²SCAN+U+rVV10 may be too narrow, but a U on Mo or W can also open a gap in a crystal that is really a metal."], "on_the_method": {"known_error": "We have no test on magnets or on bands as narrow as its electrons' and holes', whose masses depend strongly on the functional and the U, and whose real carriers often hop as small polarons."}}, "run_times": {"this_property": ["r²SCAN+U+rVV10 single point with band energies, 6 runs (24 atoms, 80 k-points, spin-polarised): from 42 s (bands at 1 k-point) to 4.5 min (bands at 320 k-points) on 16 vCPUs (Intel Xeon), summing to 14 min.", "BoltzTraP2, band interpolation and Boltzmann transport (24 atoms, 10 bands, 372 irreducible k-points): 7 s on 4 vCPUs (Intel Xeon).", "Together these used 3.7 vCPU-hours."]}}